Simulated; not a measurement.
{"formula": "Sr4Sn4O11", "space_group": "P1", "property": "infrared spectrum", "method": {"name": "r²SCAN, from the harmonic vibrations at Γ and the Born charges", "program": "dft", "known_error": "In our tests of r²SCAN on 200 measured infrared and Raman lines of 41 crystals, half of the frequencies were within 1.6% and nine in ten within 7%, soft ones worst, but no intensity was compared with a measurement."}, "notes": ["By symmetry, the optical modes are 54A, seen in both Raman and infrared spectra.", "Only a few kinds of bond are examined in naming a mode's motion, so it may also stretch others.", "The lines are at their harmonic, transverse frequencies. Stability away from Γ wasn't calculated. Intensities are areas, averaged over directions and for a mole of the formula as it's written. A relative one has the largest as 100. Only the main shares of the kinetic energy are given.", "The values leave out spin–orbit coupling.", "The remaining notes are on the crystal's structure and ground state.", "The gap of an oxide of Zn, Cd, In or tetravalent Sn in r²SCAN is often half the real one."], "caution": "Some of these results are doubtful; see the notes after them.", "structure": {"cell": {"a": 5.747, "b": 5.7, "c": 8.214, "alpha": 89.32, "beta": 90.28, "gamma": 88.17}, "sites": [["Sr", "1a", 0, 0, 0], ["Sr", "1a", 0.005, 0.0402, 0.4917], ["Sr", "1a", 0.5056, 0.5621, 0.4919], ["Sr", "1a", 0.5125, 0.5194, 0.0011], ["Sn", "1a", 0.0113, 0.5227, 0.246], ["Sn", "1a", -0.0056, 0.5351, 0.747], ["Sn", "1a", 0.491, 0.0545, 0.7406], ["Sn", "1a", 0.5094, 0.0286, 0.2449], ["O", "1a", 0.0768, 0.531, -0.0051], ["O", "1a", 0.2262, 0.8054, 0.2761], ["O", "1a", 0.2371, 0.7741, 0.7084], ["O", "1a", 0.2952, 0.3114, 0.2906], ["O", "1a", 0.4427, 0.0465, 0.0028], ["O", "1a", 0.5812, -0.0035, 0.4863], ["O", "1a", 0.7291, 0.7407, 0.2074], ["O", "1a", 0.7179, 0.758, 0.7822], ["O", "1a", 0.8205, 0.2385, 0.7722], ["O", "1a", 0.7966, 0.2431, 0.2139], ["O", "1a", 0.9478, 0.5096, 0.4964]], "relaxed_in": "r²SCAN", "starting_structure": "a calculated one from the Open Quantum Materials Database"}, "values": {"infrared_active_lines": 54, "strongest_line_cm-1": 594, "its_intensity_km_per_mol": 1968, "total_intensity_km_per_mol": 15826, "highest_polar_longitudinal_frequency_cm-1": 738, "lines": [{"frequency_cm-1": 70, "symmetry": "A", "relative_intensity": 8, "raman_active": true, "kinetic_energy": "Sr 43%, O 39%, Sn 18%"}, {"frequency_cm-1": 77, "symmetry": "A", "relative_intensity": 7, "raman_active": true, "kinetic_energy": "Sr 65%, O 29%"}, {"frequency_cm-1": 85, "symmetry": "A", "relative_intensity": 0, "raman_active": true, "kinetic_energy": "Sr 55%, O 28%, Sn 17%"}, {"frequency_cm-1": 94, "symmetry": "A", "relative_intensity": 2, "raman_active": true, "kinetic_energy": "Sr 61%, O 26%"}, {"frequency_cm-1": 106, "symmetry": "A", "relative_intensity": 2, "raman_active": true, "kinetic_energy": "Sr 47%, O 34%, Sn 19%"}, {"frequency_cm-1": 108, "symmetry": "A", "relative_intensity": 2, "raman_active": true, "kinetic_energy": "Sr 49%, Sn 37%"}, {"frequency_cm-1": 110, "symmetry": "A", "relative_intensity": 6, "raman_active": true, "kinetic_energy": "Sr 61%, Sn 24%, O 16%"}, {"frequency_cm-1": 115, "symmetry": "A", "relative_intensity": 7, "raman_active": true, "kinetic_energy": "O 37%, Sr 32%, Sn 30%"}, {"frequency_cm-1": 122, "symmetry": "A", "relative_intensity": 6, "raman_active": true, "kinetic_energy": "Sr 72%, Sn 16%"}, {"frequency_cm-1": 126, "symmetry": "A", "relative_intensity": 1, "raman_active": true, "kinetic_energy": "Sn 40%, Sr 37%, O 23%"}, {"frequency_cm-1": 133, "symmetry": "A", "relative_intensity": 9, "raman_active": true, "kinetic_energy": "Sr 65%, Sn 21%"}, {"frequency_cm-1": 139, "symmetry": "A", "relative_intensity": 12, "raman_active": true, "kinetic_energy": "Sr 51%, Sn 28%, O 21%"}, {"frequency_cm-1": 142, "symmetry": "A", "relative_intensity": 7, "raman_active": true, "kinetic_energy": "Sr 64%, O 18%, Sn 18%"}, {"frequency_cm-1": 144, "symmetry": "A", "relative_intensity": 5, "raman_active": true, "kinetic_energy": "Sr 46%, Sn 41%"}, {"frequency_cm-1": 146, "symmetry": "A", "relative_intensity": 10, "raman_active": true, "kinetic_energy": "Sr 50%, Sn 32%, O 18%"}, {"frequency_cm-1": 152, "symmetry": "A", "relative_intensity": 9, "raman_active": true, "kinetic_energy": "Sr 77%"}, {"frequency_cm-1": 165, "symmetry": "A", "relative_intensity": 5, "raman_active": true, "kinetic_energy": "O 48%, Sr 34%, Sn 18%"}, {"frequency_cm-1": 170, "symmetry": "A", "relative_intensity": 3, "raman_active": true, "kinetic_energy": "Sr 60%, O 29%"}, {"frequency_cm-1": 183, "symmetry": "A", "relative_intensity": 13, "raman_active": true, "kinetic_energy": "Sn 47%, O 37%, Sr 16%"}, {"frequency_cm-1": 190, "symmetry": "A", "relative_intensity": 25, "raman_active": true, "kinetic_energy": "O 50%, Sn 33%, Sr 18%"}, {"frequency_cm-1": 196, "symmetry": "A", "relative_intensity": 22, "raman_active": true, "kinetic_energy": "O 44%, Sn 43%"}, {"frequency_cm-1": 202, "symmetry": "A", "relative_intensity": 4, "raman_active": true, "kinetic_energy": "Sn 51%, O 36%"}, {"frequency_cm-1": 218, "symmetry": "A", "relative_intensity": 8, "raman_active": true, "kinetic_energy": "O 77%, Sn 17%"}, {"frequency_cm-1": 224, "symmetry": "A", "relative_intensity": 30, "raman_active": true, "kinetic_energy": "O 58%, Sn 38%"}, {"frequency_cm-1": 232, "symmetry": "A", "relative_intensity": 30, "raman_active": true, "kinetic_energy": "O 53%, Sn 45%"}, {"frequency_cm-1": 241, "symmetry": "A", "relative_intensity": 6, "raman_active": true, "kinetic_energy": "O 75%, Sn 19%"}, {"frequency_cm-1": 243, "symmetry": "A", "relative_intensity": 15, "raman_active": true, "kinetic_energy": "Sn 72%, O 26%"}, {"frequency_cm-1": 253, "symmetry": "A", "relative_intensity": 9, "raman_active": true, "kinetic_energy": "O 68%, Sn 27%"}, {"frequency_cm-1": 259, "symmetry": "A", "relative_intensity": 0, "raman_active": true, "kinetic_energy": "O 50%, Sn 44%"}, {"frequency_cm-1": 265, "symmetry": "A", "relative_intensity": 46, "raman_active": true, "kinetic_energy": "O 64%, Sn 33%"}, {"frequency_cm-1": 277, "symmetry": "A", "relative_intensity": 17, "raman_active": true, "kinetic_energy": "O 78%, Sn 18%"}, {"frequency_cm-1": 281, "symmetry": "A", "relative_intensity": 3, "raman_active": true, "kinetic_energy": "O 89%"}, {"frequency_cm-1": 304, "symmetry": "A", "relative_intensity": 50, "raman_active": true, "kinetic_energy": "O 87%"}, {"frequency_cm-1": 311, "symmetry": "A", "relative_intensity": 58, "raman_active": true, "kinetic_energy": "O 84%"}, {"frequency_cm-1": 320, "symmetry": "A", "relative_intensity": 9, "raman_active": true, "kinetic_energy": "O 86%"}, {"frequency_cm-1": 330, "symmetry": "A", "relative_intensity": 4, "raman_active": true, "kinetic_energy": "O 63%, Sn 32%"}, {"frequency_cm-1": 339, "symmetry": "A", "relative_intensity": 14, "raman_active": true, "kinetic_energy": "O 88%"}, {"frequency_cm-1": 343, "symmetry": "A", "relative_intensity": 30, "raman_active": true, "kinetic_energy": "O 90%"}, {"frequency_cm-1": 357, "symmetry": "A", "relative_intensity": 6, "raman_active": true, "kinetic_energy": "O 87%"}, {"frequency_cm-1": 369, "symmetry": "A", "relative_intensity": 3, "raman_active": true, "kinetic_energy": "O 87%"}, {"frequency_cm-1": 386, "symmetry": "A", "relative_intensity": 4, "raman_active": true, "kinetic_energy": "O 98%"}, {"frequency_cm-1": 421, "symmetry": "A", "relative_intensity": 2, "raman_active": true, "kinetic_energy": "O 98%"}, {"frequency_cm-1": 432, "symmetry": "A", "relative_intensity": 9, "raman_active": true, "kinetic_energy": "O 84%"}, {"frequency_cm-1": 479, "symmetry": "A", "relative_intensity": 0, "raman_active": true, "kinetic_energy": "O 100%", "motion": "stretches Sn–O"}, {"frequency_cm-1": 507, "symmetry": "A", "relative_intensity": 2, "raman_active": true, "kinetic_energy": "O 95%", "motion": "stretches Sn–O"}, {"frequency_cm-1": 511, "symmetry": "A", "relative_intensity": 0, "raman_active": true, "kinetic_energy": "O 100%", "motion": "stretches Sn–O"}, {"frequency_cm-1": 569, "symmetry": "A", "relative_intensity": 10, "raman_active": true, "kinetic_energy": "O 93%", "motion": "stretches Sn–O"}, {"frequency_cm-1": 578, "symmetry": "A", "relative_intensity": 88, "raman_active": true, "kinetic_energy": "O 95%", "motion": "stretches Sn–O"}, {"frequency_cm-1": 590, "symmetry": "A", "relative_intensity": 1, "raman_active": true, "kinetic_energy": "O 93%", "motion": "stretches Sn–O"}, {"frequency_cm-1": 594, "symmetry": "A", "relative_intensity": 100, "raman_active": true, "kinetic_energy": "O 92%", "motion": "stretches Sn–O"}, {"frequency_cm-1": 639, "symmetry": "A", "relative_intensity": 30, "raman_active": true, "kinetic_energy": "O 98%", "motion": "stretches Sn–O"}, {"frequency_cm-1": 657, "symmetry": "A", "relative_intensity": 10, "raman_active": true, "kinetic_energy": "O 99%", "motion": "stretches Sn–O"}, {"frequency_cm-1": 670, "symmetry": "A", "relative_intensity": 44, "raman_active": true, "kinetic_energy": "O 94%", "motion": "stretches Sn–O"}, {"frequency_cm-1": 736, "symmetry": "A", "relative_intensity": 1, "raman_active": true, "kinetic_energy": "O 100%", "motion": "stretches Sn–O"}]}, "ground_state": {"method": "r²SCAN", "program": "dft", "energy_above_hull_meV_per_atom": 76, "magnetic_order": "none"}, "notes_on_the_results": {"notes": ["The second strongest line, at 578 cm⁻¹, is 88% as strong as the strongest, so a small error could make them change places.", "The Born charges, as means over directions and each element's atoms, are 2.52 for Sr, 4.15 for Sn and −2.43 for O. A line's dipole needn't follow from the mean Born charges, since their principal values run from 2.62 to 5.15 for Sn and from −4.40 to −1.66 for O."]}, "run_times": {"this_property": ["r²SCAN DFPT Γ-point phonons, permittivity and Born charges with their ground state (19 atoms, 60 k-points, 210-point k-mesh for the density and further k-points of its own for the field's response): 7.8 min on 16 vCPUs (Intel Xeon)."]}}